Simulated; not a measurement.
{"formula": "GeBr2F10", "space_group": "P2_1/c", "property": "surface energy and band edges", "of": {"face": "(0 1 0)", "termination": "F, with F at 0.40 Å and Br at 0.96 Å beneath it as cut"}, "method": {"name": "r²SCAN+rVV10 on a slab, with HSE06 for the band edges that are marked so", "program": "dft", "known_error": "In our tests on ten faces, ionisation energies were on average 0.4 eV off in HSE06 and 0.8 in r²SCAN, and up to 1.1 and 1.7 too low (MgO), and seven faces' affinities 0.3 and 0.4 eV off on average, and up to 0.9 and 1.2; the surface energy is untested."}, "notes": ["Layers, chains or molecules can stay where the learned potential left them, with forces under the limit, so the outer atoms' moves are unsure.", "The cut breaks no bond between nearest neighbours.", "The slab is bare and stoichiometric. A learned potential (PET-OMat) chose its cut and starting positions, from which r²SCAN+rVV10 relaxed it, with its middle held. A reconstruction may have been missed.", "The remaining notes are on the crystal's structure and ground state.", "The gap of a halide in r²SCAN+rVV10 is typically 25 to 35% too narrow, by our tests."], "values": {"surface_energy_J_per_m2": 0.13, "ionisation_energy_eV": 8.51, "electron_affinity_eV": 4.96, "ionisation_energy_hse06_eV": 9.43, "electron_affinity_hse06_eV": 4.5, "gap_at_face_eV": 3.56, "tensile_surface_stress_averaged_over_directions_N_per_m": 0.3, "outer_atoms_move_out_from_slab_middle_A": {"F": 0.16}}, "structure": {"cell": {"a": 5.045, "b": 12.551, "c": 6.46, "beta": 115.41}, "sites": [["Ge", "2a", 0, 0, 0], ["Br", "4e", 0.317, 0.1374, 0.6628], ["F", "4e", 0.0104, 0.1823, 0.4226], ["F", "4e", -0.0093, 0.0403, 0.7229], ["F", "4e", 0.2873, 0.5979, 0.5358], ["F", "4e", 0.2692, 0.0951, 0.1425], ["F", "4e", 0.4469, 0.7141, 0.9101]], "relaxed_in": "r²SCAN+rVV10", "starting_structure": "a calculated one from the Materials Project", "slab": {"atoms": 52, "thickness_A": 25.1, "surface_cell": {"a": 5.05, "b": 6.26, "gamma": 68.7}}}, "ground_state": {"method": "r²SCAN+rVV10", "program": "dft", "energy_above_hull_meV_per_atom": 0, "magnetic_order": "none"}, "run_times": {"this_property": ["The learned potential PET-OMat, first guess at the structure, which DFT may not use (26 atoms): 20 s on 4 vCPUs (AMD EPYC).", "The learned potential PET-OMat, screening and relaxations of candidate slabs, 4 runs: from 2.2 min (at most 128 atoms, 1 face) to 12 min (at most 128 atoms, 12 faces) on 16 vCPUs (AMD EPYC), summing to 24 min.", "r²SCAN+rVV10 relaxation in a fixed cell, 6 runs (cell with vacuum): from 32 s (52 atoms, 12 k-points, 6 steps) to 2.6 min (104 atoms, 8 k-points, 5 steps) on 16 vCPUs (Intel Xeon), summing to 10 min.", "r²SCAN+rVV10 single point, 3 runs (26 atoms): from 22 s (6 k-points, cell with vacuum) to 43 s (16 k-points, cell with vacuum) on 4 vCPUs (Intel Xeon), summing to 94 s.", "r²SCAN+rVV10 single point, 9 runs: from 13 s (26 atoms, 40 k-points) to 89 s (104 atoms, 8 k-points, cell with vacuum) on 16 vCPUs (Intel Xeon), summing to 6.2 min.", "r²SCAN+rVV10 single point with band energies, 3 runs (cell with vacuum): from 88 s (52 atoms, 16 k-points, bands at 29 k-points) to 2.8 min (104 atoms, 8 k-points, bands at 18 k-points) on 16 vCPUs (Intel Xeon), summing to 6.2 min.", "r²SCAN+rVV10 single point with band energies, 2 runs (26 atoms, bands at 1 k-point): 19 s (12 k-points) and 20 s (20 k-points) on 4 vCPUs (Intel Xeon).", "HSE06 single point with band energies (26 atoms, 12 k-points, bands at 2 k-points): 20 s on 16 vCPUs (Intel Xeon).", "HSE06 single point, 3 runs (cell with vacuum): from 55 s (26 atoms, 6 k-points) to 2.6 min (78 atoms, 3 k-points) on 16 vCPUs (Intel Xeon), summing to 5.9 min.", "Together these used 14 vCPU-hours.", "These runs were for 3 cuts of its faces together."]}}